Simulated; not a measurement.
{"formula": "CsAlH5As3O12", "space_group": "Cc", "property": "effective masses", "method": {"name": "r²SCAN without spin–orbit coupling or phonons, as the bare bands' conductivity masses, averaged over each edge's carriers at 300 K", "program": "The DFT code and BoltzTraP2 26.3.1", "known_error": "We have no test on bands as narrow as its holes', whose masses depend strongly on the functional, and whose real carriers often hop as small polarons, while in our tests the electrons' masses of 12 semiconductors were 8% off HSE06's."}, "notes": ["A carrier's mass is the harmonic mean over directions.", "The distance to the next band is the least at one k-point, among the states within 0.1 eV of the edge.", "Values are capped at 50 mₑ. A heavier mass is only rough, and the interpolation's noise can make it far too light.", "The remaining notes are on the crystal's structure and ground state.", "The gap in r²SCAN is typically 20 to 30% too narrow, by our tests."], "structure": {"cell": {"a": 4.633, "b": 14.842, "c": 15.076, "beta": 93.42}, "sites": [["Cs", "4a", -0.006, 0.019, -0.007], ["Al", "4a", 0.0327, 0.1392, 0.2525], ["H", "4a", 0.1899, 0.3546, 0.2969], ["H", "4a", 0.2024, 0.337, 0.0961], ["H", "4a", 0.1877, 0.0962, 0.6685], ["H", "4a", 0.3137, 0.2162, 0.5022], ["H", "4a", 0.3775, 0.1961, 0.949], ["As", "4a", 0.0119, 0.2806, 0.6315], ["As", "4a", 0.0259, 0.4932, 0.2434], ["As", "4a", 0.0648, 0.2938, 0.8801], ["O", "4a", 0.1199, 0.2961, 0.5285], ["O", "4a", 0.1748, 0.4167, 0.3188], ["O", "4a", 0.2137, 0.1899, 0.902], ["O", "4a", 0.2479, 0.1457, 0.1499], ["O", "4a", 0.2777, 0.2284, 0.3111], ["O", "4a", 0.2809, 0.0471, 0.3004], ["O", "4a", 0.2854, 0.2691, 0.7082], ["O", "4a", 0.2875, 0.4508, 0.6957], ["O", "4a", 0.3157, 0.3692, 0.8559], ["O", "4a", 0.375, 0.3298, 0.1358], ["O", "4a", 0.3651, 0.0648, 0.6543], ["O", "4a", 0.4518, 0.168, 0.4811]], "relaxed_in": "r²SCAN", "starting_structure": "a measured one from the Crystallography Open Database"}, "values": {"electron_mass_mₑ": 0.49, "electron_masses_by_direction_mₑ": {"normal to the bc plane": 0.46, "along c": 0.51, "along b": 0.52}, "electron_density_of_states_mass_mₑ": 0.48, "effective_density_of_conduction_states_at_300_K_per_cm3": 8.4e+18, "conduction_bottom_at": "Γ", "distance_to_the_next_conduction_band_eV": 0.51, "hole_mass_mₑ": 5.4, "hole_masses_by_direction_mₑ": {"along a": 1.8, "normal to the ab plane": "over 50", "along b": "over 50"}, "hole_density_of_states_mass_mₑ": 10, "effective_density_of_valence_states_at_300_K_per_cm3": 8e+20, "valence_top_at": "Γ", "distance_to_the_next_valence_band_eV": 0.0}, "ground_state": {"method": "r²SCAN", "program": "dft", "energy_above_hull_meV_per_atom": 0, "magnetic_order": "none"}, "notes_on_the_results": {"notes": ["Holes, whose edge lies at Γ: 1.84 mₑ along a, 130 normal to the ab plane and 370 along b, with a harmonic mean of 5.43. Their density-of-states mass, with all bands and valleys, is 10.0 mₑ. At the edge's own wavevector, the next band lies 0.01 eV lower. Among the states within 0.1 eV of the edge, that vertical distance falls to zero."]}, "run_times": {"this_property": ["r²SCAN single point with band energies, 6 runs (44 atoms, 24 k-points): from 28 s (bands at 38 k-points) to 3.0 min (bands at 320 k-points) on 16 vCPUs (AMD EPYC), summing to 10 min.", "BoltzTraP2, band interpolation and Boltzmann transport (44 atoms, 9 bands, 449 irreducible k-points): 15 s on 4 vCPUs (AMD EPYC).", "Together these used 2.7 vCPU-hours."]}}